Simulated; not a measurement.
{"formula": "HfTeO5", "space_group": "C2/c", "property": "infrared spectrum", "method": {"name": "r²SCAN, from the harmonic vibrations at Γ and the Born charges", "program": "dft", "known_error": "In our tests of r²SCAN on 200 measured infrared and Raman lines of 41 crystals, half of the frequencies were within 1.6% and nine in ten within 7%, soft ones worst, but no intensity was compared with a measurement."}, "notes": ["By symmetry, the optical modes are 8Ag + 10Bg, seen in Raman spectra alone; and 10Au + 11Bu, seen in infrared spectra alone.", "Only a few kinds of bond are examined in naming a mode's motion, so it may also stretch others.", "The lines are at their harmonic, transverse frequencies. Stability away from Γ wasn't calculated. Intensities are areas, averaged over directions and for a mole of the formula as it's written. A relative one has the largest as 100, and is null where symmetry forbids the line. Brackets give the direction of the field that is absorbed. Only the main shares of the kinetic energy are given.", "The values leave out spin–orbit coupling.", "The remaining notes are on the crystal's structure and ground state.", "The gap in r²SCAN is typically 20 to 30% too narrow, by our tests."], "structure": {"cell": {"a": 8.514, "b": 6.193, "c": 7.339, "beta": 115.41}, "sites": [["Hf", "4e", 0, 0.4636, 0.25], ["Te", "4a", 0, 0, 0], ["O", "4e", 0, 0.1047, 0.25], ["O", "8f", 0.0122, 0.3045, 0.966], ["O", "8f", 0.2409, 0.023, 0.6256]], "relaxed_in": "r²SCAN", "starting_structure": "a calculated one from the Alexandria database"}, "values": {"infrared_active_lines": 21, "strongest_line_cm-1": 769, "its_intensity_km_per_mol": 2202, "total_intensity_km_per_mol": 7493, "highest_polar_longitudinal_frequency_cm-1": 972, "lines": [{"frequency_cm-1": 95, "symmetry": "Bg", "relative_intensity": null, "raman_active": true, "kinetic_energy": "O 99%"}, {"frequency_cm-1": 113, "symmetry": "Bg", "relative_intensity": null, "raman_active": true, "kinetic_energy": "O 91%"}, {"frequency_cm-1": 121, "symmetry": "Bu (⊥ b)", "relative_intensity": 6, "raman_active": false, "kinetic_energy": "Hf 52%, Te 34%"}, {"frequency_cm-1": 134, "symmetry": "Ag", "relative_intensity": null, "raman_active": true, "kinetic_energy": "Hf 94%"}, {"frequency_cm-1": 160, "symmetry": "Ag", "relative_intensity": null, "raman_active": true, "kinetic_energy": "O 96%"}, {"frequency_cm-1": 164, "symmetry": "Bg", "relative_intensity": null, "raman_active": true, "kinetic_energy": "Hf 88%"}, {"frequency_cm-1": 168, "symmetry": "Bu (⊥ b)", "relative_intensity": 0, "raman_active": false, "kinetic_energy": "O 50%, Te 50%"}, {"frequency_cm-1": 191, "symmetry": "Au (∥ b)", "relative_intensity": 2, "raman_active": false, "kinetic_energy": "O 71%, Te 24%"}, {"frequency_cm-1": 196, "symmetry": "Bg", "relative_intensity": null, "raman_active": true, "kinetic_energy": "Hf 98%"}, {"frequency_cm-1": 220, "symmetry": "Au (∥ b)", "relative_intensity": 21, "raman_active": false, "kinetic_energy": "O 53%, Hf 37%"}, {"frequency_cm-1": 242, "symmetry": "Bu (⊥ b)", "relative_intensity": 25, "raman_active": false, "kinetic_energy": "O 49%, Hf 39%"}, {"frequency_cm-1": 252, "symmetry": "Bu (⊥ b)", "relative_intensity": 24, "raman_active": false, "kinetic_energy": "O 77%, Te 22%"}, {"frequency_cm-1": 255, "symmetry": "Au (∥ b)", "relative_intensity": 0, "raman_active": false, "kinetic_energy": "Te 69%, O 31%"}, {"frequency_cm-1": 285, "symmetry": "Bu (⊥ b)", "relative_intensity": 11, "raman_active": false, "kinetic_energy": "O 86%"}, {"frequency_cm-1": 286, "symmetry": "Ag", "relative_intensity": null, "raman_active": true, "kinetic_energy": "O 100%"}, {"frequency_cm-1": 313, "symmetry": "Au (∥ b)", "relative_intensity": 3, "raman_active": false, "kinetic_energy": "Te 62%, O 33%"}, {"frequency_cm-1": 321, "symmetry": "Au (∥ b)", "relative_intensity": 0, "raman_active": false, "kinetic_energy": "O 71%, Te 26%"}, {"frequency_cm-1": 342, "symmetry": "Bu (⊥ b)", "relative_intensity": 18, "raman_active": false, "kinetic_energy": "O 94%"}, {"frequency_cm-1": 352, "symmetry": "Ag", "relative_intensity": null, "raman_active": true, "kinetic_energy": "O 98%"}, {"frequency_cm-1": 355, "symmetry": "Bu (⊥ b)", "relative_intensity": 10, "raman_active": false, "kinetic_energy": "O 66%, Te 33%"}, {"frequency_cm-1": 358, "symmetry": "Bg", "relative_intensity": null, "raman_active": true, "kinetic_energy": "O 97%"}, {"frequency_cm-1": 363, "symmetry": "Au (∥ b)", "relative_intensity": 1, "raman_active": false, "kinetic_energy": "O 68%, Te 31%"}, {"frequency_cm-1": 365, "symmetry": "Bu (⊥ b)", "relative_intensity": 14, "raman_active": false, "kinetic_energy": "Te 50%, O 41%"}, {"frequency_cm-1": 394, "symmetry": "Ag", "relative_intensity": null, "raman_active": true, "kinetic_energy": "O 100%"}, {"frequency_cm-1": 395, "symmetry": "Bg", "relative_intensity": null, "raman_active": true, "kinetic_energy": "O 99%"}, {"frequency_cm-1": 439, "symmetry": "Bg", "relative_intensity": null, "raman_active": true, "kinetic_energy": "O 100%"}, {"frequency_cm-1": 453, "symmetry": "Au (∥ b)", "relative_intensity": 5, "raman_active": false, "kinetic_energy": "O 93%"}, {"frequency_cm-1": 498, "symmetry": "Au (∥ b)", "relative_intensity": 34, "raman_active": false, "kinetic_energy": "O 70%, Te 29%"}, {"frequency_cm-1": 505, "symmetry": "Ag", "relative_intensity": null, "raman_active": true, "kinetic_energy": "O 100%"}, {"frequency_cm-1": 654, "symmetry": "Bu (⊥ b)", "relative_intensity": 25, "raman_active": false, "kinetic_energy": "O 92%", "motion": "stretches Te–O"}, {"frequency_cm-1": 691, "symmetry": "Bg", "relative_intensity": null, "raman_active": true, "kinetic_energy": "O 100%", "motion": "stretches Te–O"}, {"frequency_cm-1": 698, "symmetry": "Bg", "relative_intensity": null, "raman_active": true, "kinetic_energy": "O 100%", "motion": "stretches Te–O"}, {"frequency_cm-1": 700, "symmetry": "Au (∥ b)", "relative_intensity": 26, "raman_active": false, "kinetic_energy": "O 95%", "motion": "stretches Te–O"}, {"frequency_cm-1": 705, "symmetry": "Ag", "relative_intensity": null, "raman_active": true, "kinetic_energy": "O 100%", "motion": "stretches Te–O"}, {"frequency_cm-1": 769, "symmetry": "Bu (⊥ b)", "relative_intensity": 100, "raman_active": false, "kinetic_energy": "O 94%", "motion": "stretches Te–O"}, {"frequency_cm-1": 797, "symmetry": "Bu (⊥ b)", "relative_intensity": 11, "raman_active": false, "kinetic_energy": "O 97%", "motion": "stretches Te–O"}, {"frequency_cm-1": 881, "symmetry": "Au (∥ b)", "relative_intensity": 3, "raman_active": false, "kinetic_energy": "O 94%", "motion": "stretches Te–O"}, {"frequency_cm-1": 892, "symmetry": "Ag", "relative_intensity": null, "raman_active": true, "kinetic_energy": "O 100%", "motion": "stretches Te–O"}, {"frequency_cm-1": 894, "symmetry": "Bg", "relative_intensity": null, "raman_active": true, "kinetic_energy": "O 99%", "motion": "stretches Te–O"}]}, "ground_state": {"method": "r²SCAN", "program": "dft", "energy_above_hull_meV_per_atom": 0, "magnetic_order": "none"}, "notes_on_the_results": {"notes": ["The Born charges, as means over directions and each element's atoms, are 5.55 for Hf, 6.07 for Te and −2.32 for O. A line's dipole needn't follow from the mean Born charges, since their principal values run from −4.48 to −1.24 for O."]}, "run_times": {"this_property": ["r²SCAN DFPT Γ-point phonons, permittivity and Born charges with their ground state (14 atoms, 98 k-points, further k-points of its own for the field's response): 2.7 min on 4 vCPUs (Intel Xeon 6975P-C)."]}}